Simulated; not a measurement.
{"formula": "SrYF5", "space_group": "C2/c", "property": "point defect", "of": {"defect": "Hf on Y's site"}, "method": {"name": "r²SCAN supercell at one k-point, searched from several starting structures in PBEsol, relaxed in VASP, given its energies by single points in our DFT code, corrected for its size, and set against HSE06's band edges", "program": "VASP 6.6.1 for the supercells' structures, with our DFT code for their energies, our DFT code for the band edges and the permittivity, and pydefect 0.10.1 for the correction", "known_error": "Twenty donors' levels were 0.15 eV from measured ones on average, but the seven deeper than 0.1 eV were 0.4 off and the worst 1.4; formation energies were 0.5 eV off for Schottky and Frenkel pairs, nearly all in halides, and a like calculation of neutral oxygen vacancies was 0.8 eV off. All those tests but the oxygen vacancies' had VASP's energies for the supercells, and not our DFT code's. The cells weren't relaxed again in our DFT code, which would usually change the energies only slightly. A capture's relaxation and emission peak are more sensitive to that."}, "notes": ["Charges from +1 to −1 were calculated, in a supercell of 56 atoms whose images lie 9.8 Å apart. There, at one mean-value k-point, away from Γ, VASP relaxed eleven defect structures with PBEsol, and then, with r²SCAN, the best at each charge that the defect held. A relaxation stops, often at its first step in the second functional, once it is predicted to gain under 4 meV more in the first or 8 meV in the second, and that gain is counted. One that runs out of steps may have up to 50 meV left. The size correction (after Kumagai and Oba) uses a static permittivity of 8 to 32 by axis.", "Where Hf has a partly filled d or f shell, its levels are less sure, since r²SCAN misplaces such a shell.", "Spin–orbit coupling is left out, though it is strong in the 5d shell of Hf, so any level or spin that involves that shell is less sure.", "The remaining notes are on the crystal's structure and ground state.", "The gap of a halide in r²SCAN is typically 25 to 35% too narrow, by our tests."], "caution": "Some of these results are doubtful; see the notes after them.", "structure": {"cell": {"a": 4.289, "b": 15.66, "c": 5.673, "beta": 93.2}, "sites": [["Sr", "4e", 0, 0.1766, 0.25], ["Y", "4e", 0, 0.4239, 0.25], ["F", "4e", 0, 0.8757, 0.25], ["F", "8f", 0.0081, 0.3106, 0.0007], ["F", "8f", 0.2354, 0.4617, 0.6028]], "relaxed_in": "r²SCAN", "starting_structure": "a calculated one, made by putting other elements into a structure from the Materials Project or the Crystallography Open Database and relaxing it with the learned potential PET-OMat"}, "values": {"host_band_gap_eV": 9.48, "stable_charges": [1, 0, -1], "transition_levels": [{"charges": "+1/0", "above_valence_band_eV": 7.77, "below_conduction_band_eV": 1.72}, {"charges": "0/-1", "above_valence_band_eV": 9.09, "below_conduction_band_eV": 0.39}], "formation_energy_with_fermi_level_at_valence_band_top_eV": {"+1": -6.86, "0": 0.91, "-1": 10.01}, "formation_energy_with_fermi_level_in_mid_gap_eV": -2.11, "growth_for_these_energies": {"favours_the_defect": "most", "chemical_potentials_from_elements_at_0_K_eV": {"Hf": 0.0, "Y": -2.49}, "in_equilibrium_with": ["the phases into which the crystal would decompose, in its place", "elemental Hf", "solid YF₃ from the Materials Project", "solid Sr₄Y₃F₁₇ (structure by analogy)", "solid Sr₅Hf₃F₂₂ (structure by analogy)"]}, "unpaired_electrons": {"+1": 0, "0": 1, "-1": 0}, "capture_of_a_carrier": {"charge_before": 0, "captures": "hole", "zero_phonon_line_eV": 7.77, "relaxation_energy_eV": 1.66, "mean_phonon_energy_meV": 50, "huang_rhys_factor": 33.2, "classical_barrier_to_nonradiative_capture_eV": 5.64, "emission_peak_if_radiative_eV": 6.11, "emission_width_at_300_K_eV": 0.78}}, "ground_state": {"method": "r²SCAN", "program": "our DFT code", "energy_above_hull_meV_per_atom": 16, "magnetic_order": "none"}, "notes_on_the_results": {"notes": ["Aligned by the mean electrostatic potential, HSE06's valence-band top lies 1.06 eV below r²SCAN's, and its conduction-band bottom 0.38 eV above r²SCAN's, whose gap is 8.04 eV with the supercell's settings. Unless it is said below, a deep level stays put while those edges move, so its depth changes by that edge's shift.", "The formation energies and levels are from single points in our DFT code with r²SCAN, at the same k-point, on the structures that VASP relaxed: the perfect cell's and the defect's at charges of +1, 0 and −1. The elements' energies are our DFT code's too, as the chemical potentials are. The structures, the spins, the orbitals that decide which states count and the relaxation that follows a capture are VASP's. So are r²SCAN's own gap and band edges above, and the energy by which the perfect crystal traps a carrier, which therefore compares only roughly with the energies here.", "At a charge of +1, it has 8 F at 2.08 to 2.11 Å, where Y had 8 F at 2.24 to 2.27 Å. At a charge of 0, with one unpaired electron and 88% of the atoms' spin on one Hf, it has 8 F at 2.17 to 2.21 Å, where Y had 8 F at 2.24 to 2.27 Å. At a charge of −1, it has 8 F at 2.16 to 2.29 Å, where Y had 8 F at 2.24 to 2.27 Å.", "These energies put the crystal 16 meV per atom above its competing phases of other formulas, which is within the functional's error, so it is taken as level with them, which narrows the chemical potentials' range or fixes them.", "At a charge of 0 the defect can capture a hole from the valence-band top, which frees 7.77 eV. The atoms then move, by 3.0 amu^½ Å in mass-weighted distance, and give 1.66 eV to phonons, so the emission peaks at 6.11 eV. Of that relaxation, 0.72 eV is the correction for the cell's size, mostly for the ions' polarisation beyond it. The motion and its forces are only those within the cell. By the forces that set off that motion, the phonons' mean energy is 50 meV, and so the Huang–Rhys factor is 33. That makes the band 0.68 eV wide at half its height in the cold, and 0.78 eV at 300 K. The two states' parabolas cross 5.6 eV up, which is the classical barrier to capture without light. Any error in HSE06's gap passes into these energies. Stiff modes rule the phonons' mean energy, so the Huang–Rhys factor is a lower bound. This isn't the light of a transition within Hf's own d or f shells, which wasn't calculated. The hole is taken from its band's edge, though by this method it first traps itself in this crystal, by 1.85 eV, which would lower the zero-phonon line by as much. In our tests in GaN, this method's emission peaks were 0.15 to 0.9 eV too low.", "F₂ is taken as no richer than at 1000 K and 1 bar, and all else is at 0 K. With the Fermi level less than 6.86 eV above the valence-band top its energy is below zero, so it would form until it had pushed the Fermi level back.", "By this method, the last electron at a charge of −1 is bound hardly more deeply, if at all, than one that traps itself in the perfect crystal, which gains 1.15 eV with its self-interaction avoided. So it may belong or pass to the host, and that charge may not be stable. Each charge's spin was chosen at a k-point that splits degenerate levels, and in PBEsol unless another came close there, so a higher one may be the true one. Only the nearest neighbours are listed, so longer bonds may be left out. HSE06 often makes so wide a gap too narrow, by a few tenths of an eV or, in the widest, by over 2 eV, so levels may lie further from one edge or both than is given, and one just inside the true gap may be missed. The edges' error also passes into the formation energies of charged states, and of those with a shallow or localised carrier."]}, "run_times": {"this_property": ["Our DFT code, r²SCAN single point (14 atoms, 48 k-points): 7 s on 4 vCPUs (AMD EPYC).", "Our DFT code, HSE06 single point with band energies (14 atoms, 36 k-points, bands at 3 k-points): 39 s on 16 vCPUs (AMD EPYC).", "Our DFT code, r²SCAN single point with band energies (14 atoms, 108 k-points, bands at 4 k-points): 11 s on 4 vCPUs (AMD EPYC).", "Our DFT code, r²SCAN DFPT Γ-point phonons, permittivity and Born charges with their ground state (14 atoms, 48 k-points, further k-points of its own for the field's response): 29 s on 16 vCPUs (AMD EPYC).", "pydefect, finite-size charge corrections, 12 runs: 2 s each on 4 vCPUs, summing to 24 s.", "Our DFT code, r²SCAN single point, 4 runs (56 atoms, 1 k-point): from 7 s to 77 s (spin-polarised) on 4 vCPUs (Intel Xeon), summing to 2.9 min.", "Its runs, timed or not, include those on the perfect crystal, and any on an element, but not those behind its hull of competing phases."]}}